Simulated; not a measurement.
{"formula": "Cs2CeNp3O12", "space_group": "R-3m", "property": "electric field gradients and quadrupole couplings", "method": {"name": "r²SCAN+U (U = 1 eV on Ce and 1 eV on Np)", "program": "dft", "known_error": "In our tests on 74 crystals, none a known magnet or with a U, 83 quadrupole couplings lay typically 10% from the measured ones, but small ones can be far off, and in four salts with nearly degenerate d orbitals Fe's Mössbauer splittings were mostly 1.6 to 3 times too large."}, "notes": ["The gradients are for atoms at rest. Vzz is the tensor's principal value of largest size. A coupling is the size of eQVzz/h, for the isotope's tabulated quadrupole moment Q (Stone, IAEA, INDC(NDS)-0833, 2021). A site's number counts its element's sites in the structure's order.", "Spin–orbit coupling is left out, which can move the gradients at and beside Ce and Np. In our tests it moved some heavy elements' by next to nothing, and Bi's in Bi₂Se₃ by over half.", "The remaining notes are on the crystal's structure and ground state.", "The ground state's moments on neptunium are the spins alone, without the orbital moments that spin–orbit coupling brings. The real moments on neptunium, and their order, may be quite different, or they may vanish.", "In our tests on UO₂, CeO₂ and CeF₃, the gap in r²SCAN+U was about 1 to 3 eV too narrow (against the measured gaps in Chen and Kaltsoyannis, J. Phys. Chem. C 126, 11426, 2022; Lukens et al., Chemical Science, 2023; and Itoh et al., Journal of Luminescence, 2009).", "With spin–orbit coupling a gap in r²SCAN+U is usually too narrow, so it needn't be nearer the real one than the gap without.", "r²SCAN+U can choose the wrong magnetic order, or give one to a crystal that really has none."], "caution": "Some of these results are doubtful; see the notes after them.", "structure": {"cell": {"a": 7.929, "c": 19.057}, "sites": [["Cs", "6c", 0, 0, 0.3799], ["Ce", "3a", 0, 0, 0], ["Np", "9d", 0.5, 0, 0.5], ["O", "18h", 0.1269, 0.8731, 0.1843], ["O", "18h", 0.136, 0.864, 0.935]], "relaxed_in": "r²SCAN+U (U = 1 eV on Ce and 1 eV on Np)", "starting_structure": "a calculated one from the Alexandria database"}, "values": {"sites": {"Cs": {"Vzz_1e21_V_per_m2": -0.079, "asymmetry": 0.04, "isotope": "133Cs", "quadrupole_coupling_size_MHz": 0.0066, "highest_NQR_line_MHz": 0.0014}, "Ce": {"Vzz_1e21_V_per_m2": null}, "Np": {"Vzz_1e21_V_per_m2": null}, "O1": {"Vzz_1e21_V_per_m2": 3.79, "asymmetry": 0.64, "Vzz_axis": "at right angles to c", "isotope": "17O", "quadrupole_coupling_size_MHz": 2.34, "highest_NQR_line_MHz": 0.658}, "O2": {"Vzz_1e21_V_per_m2": 3.4, "asymmetry": 0.29, "Vzz_axis": "towards a neighbouring Np", "isotope": "17O", "quadrupole_coupling_size_MHz": 2.11, "highest_NQR_line_MHz": 0.622}}}, "ground_state": {"method": "r²SCAN+U", "program": "dft", "energy_above_hull_meV_per_atom": 10, "magnetic_order": "ferrimagnetic", "kind_of_order_is_decided_in_this_method": false}, "notes_on_the_results": {"notes": ["In 10²¹ V/m², Vzz comes out as +4.41 (asymmetry 0.01) at Ce and +14.0 (asymmetry 0.85) at Np. That isn't given as a value, since the f shell may be partly filled, and this calculation can't be relied on for which of its orbitals are filled.", "By Löwdin's projections, O1's p orbital along the axis of Vzz holds 1.46 electrons, and the two across it 1.62 each on average; O2's p orbital along the axis of Vzz holds 1.47 electrons, and the two across it 1.61 each on average. These counts move charge from anions to cations, so they compare only between sites with like neighbours, and to about 0.03 electron. In our tests an imbalance of under 0.2 electron followed the gradient poorly.", "The gradients are those of the magnetic state, whose order, uneven filling of the orbitals or slight distortion can give a site a gradient or an asymmetry that the structure's symmetry forbids. Where it makes a site's atoms differ, the largest is given. Vzz runs from +3.57 to +3.79 at O1 and from +13.4 to +14.0 at Np. An NQR line leaves out the hyperfine field of that order, which would split it.", "Where the asymmetry is near 1, Vzz's sign and axis say little.", "The remaining notes are on the crystal's structure and ground state.", "The magnetic order is undecided, since the lowest states are too close to rank with confidence.", "The electrons with a U may settle in several states, and this is the lowest that a search found in this cell."]}, "run_times": {"this_property": ["r²SCAN+U single point with electric field gradients (18 atoms, 128 k-points, spin-polarised): 5.7 min on 16 vCPUs (Intel Xeon).", "r²SCAN+U single point (18 atoms, 128 k-points, spin-polarised): 1.9 min on 16 vCPUs (Intel Xeon).", "Together these used 2.0 vCPU-hours."]}}